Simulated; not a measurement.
{"material": "AuAl", "family": "alloyed compounds of solder joints and wire bonds", "design": {"compound": "AuAl", "pad_additive": "none", "pad_percent": 20, "solder_additive": "none", "solder_percent": 50}, "formula": "AuAl", "started_from": "a structure of the plain compound from a list of calculated crystals, which a learned potential may have relaxed", "space_group_of_that_start": "P2_1/m", "method": "r²SCAN, at 0 K, with the cell and atoms relaxed and without spin–orbit coupling", "check_against_measurements": {"summary": "For plain compounds the change of volume passed its check against diffraction, where differences between two missed by 1.6 percentage points (root mean square, 106 crystals), or 2.1 for those of Fe and Co (19). So did an additive's effect on it in alloys without Fe or Co, missing by 0.8 in 10 series. The heat was compared with calorimetry on 52 crystals, and on 11 additions, whose effects it missed by 3.7 kJ for each mole of atoms, against a bar of 2.5, and the energy above rivals is unchecked.", "properties": {"change of volume": {"bar": "missed, with an error in an additive's effect of 1.01 percentage points in alloys with Fe or Co, the only ones that missed, against a bar of 1 and 1.7 for predicting no change", "least_change_taken_as_resolved": "2.2 percentage points"}, "heat of reaction": {"bar": "missed, with an error in a change of 11 kJ for each mole of atoms, against a bar of 8 and 27 for predicting no change", "least_change_taken_as_resolved": "11.1 kJ/mol of atoms"}}}, "warnings": "The compound is in the lowest of the ordered structures that were tried, which isn't always the one that is known, and it may form only when hot or under pressure. Most measured compounds of Cu, Ni, Fe and Co give out more heat than is calculated, so a positive heat needn't mean that one doesn't form. The rivals are the elements and a list of binary compounds, calculated in the same way, with no solid solutions or ternary compounds. Phonons aren't tested.", "volume_change_on_forming_from_the_solid_elements_percent": 2.63, "heat_of_formation_kJ_per_mole_of_atoms": -39.05, "energy_above_its_rivals_kJ_per_mole_of_atoms": -0.38, "rivals_lowest_mixture_by_shares_of_the_atoms": {"Au2Al": 0.5, "AuAl2": 0.5}, "largest_move_of_an_atom_on_relaxing_angstrom": 0.06, "largest_strain_of_the_cells_shape_percent": 1.8, "passes_the_test_of_stability": true, "test_of_stability": "On relaxing, no atom moves by over 0.6 Å and the cell's shape strains by at most 12%. The crystal also lies at most 5 kJ for each mole of atoms above its rivals, or, if the compound without additives already lies above its own rivals, at most 5 kJ more than that.", "volume_cubic_angstrom_per_atom": 17.165, "density_g_per_cm3": 10.832, "structure_before_relaxing": {"cell_angstrom": [[6.3301, 0.0, 0.0], [0.0, 3.5169, 0.0], [-0.1092, 0.0, 6.3322]], "symbols": ["Al", "Al", "Al", "Al", "Au", "Au", "Au", "Au"], "fractional_positions": [[0.82227, 0.75, 0.56402], [0.17773, 0.25, 0.43598], [0.32049, 0.75, 0.92738], [0.67951, 0.25, 0.07262], [0.48993, 0.75, 0.30973], [0.51007, 0.25, 0.69027], [0.99733, 0.75, 0.1886], [0.00267, 0.25, 0.8114]]}, "structure_after_relaxing": {"cell_angstrom": [[6.3363, 0.0, -0.0604], [0.0, 3.4271, 0.0], [-0.1696, 0.0, 6.3253]], "symbols": ["Al", "Al", "Al", "Al", "Au", "Au", "Au", "Au"], "fractional_positions": [[0.82216, 0.75, 0.55479], [0.17784, 0.25, 0.44521], [0.32067, 0.75, 0.922], [0.67932, 0.25, 0.078], [0.48145, 0.75, 0.30961], [0.51855, 0.25, 0.69039], [1.00294, 0.75, 0.18762], [-0.00294, 0.25, 0.81238]]}, "unused_percentage": "Where the design's additive is \"none\", nothing is added, and the percentage beside it has no effect.", "run_times": ["r²SCAN relaxation of the cell, 2 runs (8 atoms): 131 to 203 s each on 16 vCPUs (AMD EPYC, Intel Xeon).", "r²SCAN bands in the DFT code (8 atoms): 34 s on 16 vCPUs (AMD EPYC)."]}